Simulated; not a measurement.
{"title": "A matched pair for the selective deposition of Mo: Mo(cht)(CO)₃, with no inhibitor, on oxidised Co and on SiO₂", "precursor": "Mo(cht)(CO)₃ [tricarbonyl(cycloheptatriene)molybdenum]", "co-reactant": "H₂ [hydrogen]", "series": ["Selective deposition: Mo(cht)(CO)₃ [tricarbonyl(cycloheptatriene)molybdenum], with no inhibitor, on two surfaces. The first is each member in turn, and the second is amorphous SiO₂ with 4.1 OH per nm²", "Selective deposition: each precursor, with no inhibitor, on two surfaces. The first is wurtzite CoO(0001) with 5.7 bridging OH per nm² (a model of cobalt's native oxide), and the second is amorphous SiO₂ with 4.1 OH per nm²"], "method": "Plane-wave PAW DFT, on periodic slabs. Learned potentials quenched any glass and proposed the poses and paths, and r²SCAN+rVV10 refined the lowest, so it gives the structures, bond lengths and charges. The other functionals' energies are single points on those structures, with hybrids only where the slab has a gap. A lower pose or path may exist, and only a few sorts of first reaction were searched.", "known_errors": "Such calculations failed our test of whether they predict a measured selectivity. A kinetic rule, which we fixed beforehand, turned their energies into a call of growth on one surface, on the other, or with no selectivity. It was right for 22 of 50 published cases (44%), where always saying “no selectivity” is right for 25. Of the 25 selective cases it got 6 and had 3 backwards, and it called 9 of the other 25 selective. Where all the functionals agreed it was right for 19 of 38. On 24 further cases it got 11, as does that same guess. This tests the slabs, the energies and that rule together, and says nothing of any one energy's accuracy. The simpler comparisons of rates that are given here weren't tested themselves, and neither they nor the methods' agreement should be read as a forecast of whether or where a film grows. Each surface is one small, ideal patch, which is taken to stay as it is. A rate is that of the most reactive site that was found, however scarce, so a face with few such sites can seem as reactive as one with many. Steps, grain boundaries, dirt, later reactions, the precursor's decomposition in the gas and the growth of nuclei are left out, so a ratio of first steps' rates isn't a film's selectivity. This method's transition states missed our check against measurements: r²SCAN+rVV10 put 18 of 19, mostly of small molecules on silicon and metals, lower against the gas than experiments do, and was off by 0.38 eV on average (76% of their mean size, or 3.7 decades in a rate at 250 °C), and rev-vdW-DF2 by 0.30 eV (59%). A second check judged r²SCAN+rVV10's mean errors by pass marks that we fixed beforehand. Its measurements are mostly of small molecules, and its desorptions mostly of weakly bound ones, near 200 K. The 55 free-energy barriers to desorption from metals were 22% off, mostly too high, which passes, but is no better than guessing one value for all (rev-vdW-DF2 was 30% off, mostly too low, and misses). Without Au and Ag r²SCAN+rVV10's error is 32%, which would miss. The 31 on bare oxides and graphite were 18% off, which passes (rev-vdW-DF2 was 29% off, and misses). The 20 prefactors of desorption were 1.5 decades off, mostly too high, which only just passes, but is no better than guessing one value for all. The 16 free-energy barriers to a first reaction on metals were 26% off, mostly too low, which misses (rev-vdW-DF2 was 26% off, mostly too low, and misses). The 14 free-energy barriers to a layer's decomposition on metals were 51% off, mostly too high, which misses, and is no better than guessing one value for all (rev-vdW-DF2 was 50% off, and misses). The worst was four times too high, in a perfect layer that left its fragments no free site, and 3 more layers gave no value. The 10 chances that a precursor reacts at a collision were 4.2 decades off, too high in 8, which misses, and is no better than guessing one value for all (rev-vdW-DF2 was 4.0 decades off, too high in 8, and misses). About half of those references are our estimates from the dose that saturates a face, whereas the calculation is for its best site. The 12 chances that H₂ or CH₄ reacts at a collision with a metal were 1.6 decades off, too high in 12, which passes (rev-vdW-DF2 was 1.0 decades off, too high in 10, and passes). The 43 full layers' densities were 27% off, which misses. On metals the outcome was right for 42 of 43 molecules that react on heating, and 18 of 27 that leave whole, which misses. Another 5 of its slowest cases hadn't ended. No rate was checked for a precursor of Mo, Ru or Hf, on a native oxide, or for any precursor on a layer. On the cobalt oxide, rev-vdW-DF2 and optB88-vdW nearly close the slab's gap (to 0.1 and 0.2 eV, against 0.9 in r²SCAN+rVV10 and 2.6 in HSE06-D3(BJ)), so their values there deserve less trust. For two layers' loss by heat they put the products 0.4 to 1.1 eV (18 to 36%) below r²SCAN+rVV10's, where HSE06-D3(BJ) put them 0.3 eV above. The SiO₂ slab isn't in its lowest form. The values here count from the slab as it was prepared, unless they say otherwise.", "definitions": "Energies are electronic ones, in eV, with no zero-point term. A binding energy, a top and a reaction energy count from the surface and the molecule apart, and are negative where they lie lower. A reaction's top is its highest saddle, or what stands in for one, and its products may lie higher still. Its barrier is that top above the whole molecule's bound state, as it's given. No barrier was searched between that state and the gas or a path's start, so the desorption barrier is taken as the binding's size. A reaction's values are those of the site where its path was followed, and its product may lie lower at another. A table of the fastest reaction's rates takes each method's own fastest at each temperature. A star marks what is bound to the surface, and ·H a molecule or ligand that has taken up a hydrogen.", "rates": {"about": "Rates are by transition-state theory, from each named method's energies on r²SCAN+rVV10's structures, with a value for each temperature. The spread is the range of the methods' logarithms. rev-vdW-DF2 and optB88-vdW are close kin, so their agreement shows little. Gases are ideal, with their translation, rigid rotation, symmetry number and spin. Calculated vibrations are r²SCAN+rVV10's harmonic ones, of the whole molecule and of the surface's light atoms that it engages. A small imaginary one counts as real, and any under 50 cm⁻¹ is raised to that. Estimated vibrations come from a rule of ours, which turns a gas's rigid motions into soft vibrations and is fitted to calculated ones, so their prefactors are only typical ones. On 919 calculated states, most of them outside that fit, it misses the free energy's thermal part by 12% on average (about 13-fold in a rate at 280 °C), and by far more with bulky ligands, so it's shifted to match a like calculated state where there is one. Where H₂ meets a precursor's fragment, the estimate for a top or an added product is instead the median of the like calculated ones, which misses those by 7% on average. Every site is taken to cover 0.2 nm², to match the calculated one, to ignore its neighbours and to trap each molecule that strikes it while it's empty. Desorption follows from that by detailed balance. “At once” marks a constant over kT/h, about 10¹³ s⁻¹, where this theory fails and no spread is given. A reaction's rate is how fast an unreacted site is converted for good, if that were its only reaction. A product can fall back until its by-product leaves, or until a further step uses it up, which is assumed to take a second. Only the time that a site spends unreacted is counted, so a rate can exceed that step's. The rate includes the wait for a molecule, so it can't exceed the collisions, and methods that all reach that limit may still differ on the barrier. Tunnelling, other conformers and a weakly bound molecule's free gliding are left out, so the spread isn't the whole error. These are single steps on an ideal face, and not rates of growth.", "celsius": [150, 250, 350], "pressures_Pa": {"precursor": 10, "co-reactant": 100}}, "surfaces": {"oxidised Co": {"is": "wurtzite CoO(0001) with 5.7 bridging OH per nm² (a model of cobalt's native oxide)", "note": "A real native oxide is disordered, has the metal beneath it, and is closer to Co(OH)₂ and rock-salt CoO, whose Co has six bonds. Wurtzite stands in for those because a rock-salt slab had several orbital states within about 0.1 eV, between which repeated runs differed. No Hubbard U is applied to Co.", "slab's_band_edges_from_the_vacuum_eV": {"r²SCAN+rVV10": {"highest_filled": -4.19, "lowest_empty": -3.25}, "HSE06-D3(BJ)": {"highest_filled": -5.26, "lowest_empty": -2.65}}}, "SiO₂": {"is": "amorphous SiO₂ with 4.1 OH per nm²", "note": "This is one patch of 1.5 nm² of one glass, whose sites differ from each other and from other patches'. It has strained small rings, and hollows about 5 Å deep.", "slab's_band_edges_from_the_vacuum_eV": {"r²SCAN+rVV10": {"highest_filled": -8.15, "lowest_empty": -1.93}, "HSE06-D3(BJ)": {"highest_filled": -9.09, "lowest_empty": -1.75}}}}, "precursor_on_the_clean_surfaces": {"SiO₂": {"cell": "1.45 nm², 101 atoms before the gas, 1×1 k-points and 540 eV", "doubts": ["The loss of its triene wasn't among the sorts that were searched, and might be faster than any that is given."], "whole_molecule": {"held_by": "2 hydrogen bonds between its O and the face's H", "shortest_distances_Å": {"its O to the face's H": 1.8}, "its_most_stretched_bond": "Mo–C, by 3%", "bader_charge_of_the_bound_molecule_e": 0.03, "binding_energy_eV": {"r²SCAN+rVV10": -1.15, "rev-vdW-DF2": -1.04, "optB88-vdW": -1.39, "HSE06-D3(BJ)": -1.27, "ωB97M-V": -1.16, "spread": "0.35 eV (30%)"}, "vibrations": "calculated", "desorption": {"log10_prefactor_per_second_at_250_C": 19.2, "log10_rate_constant_per_second": {"r²SCAN+rVV10": [6.8, 9.2, 10.8], "rev-vdW-DF2": [8.1, 10.3, 11.7], "optB88-vdW": [4.0, 6.9, 8.8], "HSE06-D3(BJ)": [5.3, 8.0, 9.8], "ωB97M-V": [6.7, 9.1, 10.7], "spread": [4.1, 3.4, 2.9]}}}, "fastest_reaction_by_r²SCAN+rVV10_at_250_C": {"equation": "O–H* + Mo(cht)(CO)₃ → O–Mo(CO)₃(cht·H)*", "doubts": ["Some of these results are doubtful; see the notes after them."], "sort": "addition of the face's O–H to its cht ligand and its Mo", "lengths_at_its_top_Å": {"O–H, parting": 1.39, "H–C, forming": 1.4, "Mo–O, forming": 3.32}, "bader_charge_of_the_gas's_atoms_at_its_end_e": 0.75, "barrier_eV": {"r²SCAN+rVV10": 1.2, "rev-vdW-DF2": 1.09, "optB88-vdW": 1.13, "HSE06-D3(BJ)": 1.25, "ωB97M-V": 1.19, "spread": "0.16 eV (13%)"}, "top_eV": {"r²SCAN+rVV10": 0.05, "rev-vdW-DF2": 0.05, "optB88-vdW": -0.26, "HSE06-D3(BJ)": -0.03, "ωB97M-V": 0.03, "spread": "0.31 eV"}, "reaction_energy_eV": {"r²SCAN+rVV10": -1.12, "rev-vdW-DF2": -1.01, "optB88-vdW": -1.33, "HSE06-D3(BJ)": -1.15, "ωB97M-V": -1.28, "spread": "0.32 eV (29%)"}, "vibrations": "calculated", "log10_prefactor_per_second_at_250_C": 13.8, "notes_on_the_results": {"doubts": ["By r²SCAN+rVV10 at 250 °C its product mostly falls back, so its rate rests on the assumed further step, and would be higher if that is quicker.", "A path with a saddle 0.14 eV lower was passed over, for its poorer product or its other stages."]}}, "other_reactions": [{"equation": "Mo(cht)(CO)₃ → Mo(cht)(CO)₂* + CO", "r²SCAN+rVV10": {"top_eV": 0.68}}]}}, "co_reactant_on_the_clean_surface": {"oxidised Co": {"cell": "1.40 nm², 120 atoms before the gas, 1×1 k-points and 540 eV", "whole_molecule": {"held_by": "no bond or hydrogen bond, going by distances", "shortest_distances_Å": {"its H to the face's Co": 2.86}, "bader_charge_of_the_bound_molecule_e": -0.01, "binding_energy_eV": {"r²SCAN+rVV10": -0.11, "rev-vdW-DF2": -0.05, "optB88-vdW": -0.08, "HSE06-D3(BJ)": -0.12, "spread": "0.07 eV (64%)"}, "vibrations": "calculated", "desorption": {"log10_rate_constant_per_second": {"r²SCAN+rVV10": [12.8, 12.9, 12.9], "rev-vdW-DF2": ["at once", "at once", "at once"], "optB88-vdW": ["at once", "at once", 13.1], "HSE06-D3(BJ)": [12.7, 12.8, 12.8]}}}, "fastest_reaction_by_r²SCAN+rVV10_at_250_C": {"equation": "OH* + H₂ → H* + H₂O (one of its paths)", "doubts": ["Some of these results are doubtful; see the notes after them."], "sort": "condensation of its H–H with the face's O–H group", "lengths_at_its_top_Å": {"H–H, parting": 0.81, "H–O, forming": 1.74, "Co–H, forming": 1.81}, "barrier_eV": {"r²SCAN+rVV10": 0.41, "rev-vdW-DF2": 0.33, "optB88-vdW": 0.36, "HSE06-D3(BJ)": 0.44, "spread": "0.11 eV (27%)"}, "top_eV": {"r²SCAN+rVV10": 0.3, "rev-vdW-DF2": 0.28, "optB88-vdW": 0.28, "HSE06-D3(BJ)": 0.32, "spread": "0.04 eV (13%)"}, "reaction_energy_with_the_by_product_in_the_gas_eV": {"r²SCAN+rVV10": 0.99, "rev-vdW-DF2": 0.51, "optB88-vdW": 0.64, "HSE06-D3(BJ)": 0.97, "spread": "0.48 eV (48%)"}, "desorption_barrier_of_the_by_product_eV": {"r²SCAN+rVV10": 1.15, "rev-vdW-DF2": 0.73, "optB88-vdW": 0.81, "HSE06-D3(BJ)": 1.19, "spread": "0.46 eV (40%)"}, "vibrations": "calculated and estimated", "notes_on_the_results": {"doubts": ["Its top has no imaginary vibration among the atoms that were moved, so it's very flat, or needs more of the face to move."]}}, "log10_rate_of_the_fastest_reaction_per_site_per_second": {"r²SCAN+rVV10": [-5.0, -2.7, -1.1], "rev-vdW-DF2": [-0.1, 0.9], "optB88-vdW": [-0.9, 0.5, 1.3], "HSE06-D3(BJ)": [-4.8, -2.5, -1.0]}, "other_reactions": [{"equation": "H₂ → H* + H*", "r²SCAN+rVV10": {"top_eV": 0.29, "reaction_energy_eV": -0.16}, "notes_on_the_results": {"doubts": ["At 250 °C its product mostly falls back."]}}, {"equation": "OH* + H₂ → H* + H₂O (one of its paths)", "doubts": ["Some of these results are doubtful; see the notes after them."], "r²SCAN+rVV10": {"top_eV": 0.2, "reaction_energy_with_the_by_product_in_the_gas_eV": 1.33, "the_same_with_the_product_settled_to_a_lower_form_which_the_rates_do_not_use_eV": 0.99}, "notes_on_the_results": {"doubts": ["Its rate has the by-product leave before the product takes its settled form. If the two go together, the reaction may last more readily than its rate says, by up to 3.2 decades in r²SCAN+rVV10 at 250 °C."]}}]}}, "co_reactant_on_what_the_precursor_leaves_at_250_C": {"oxidised Co": {"the_fragment": "It's the product of Mo(cht)(CO)₃ → C₁₀H₇MoO₃* + H*, by C–H scission, and then H₂O leaves to the gas, taking the face's OH with it. The fragment is taken as given. By r²SCAN+rVV10 at 250 °C and 10 Pa it forms at 10^-3.1 s⁻¹ for each site. That first reaction has doubts of its own. An atom that is called the face's may be the fragment's.", "cell": "1.40 nm², 139 atoms before the gas, 1×1 k-points and 540 eV", "whole_molecule": {"held_by": "no bond or hydrogen bond, going by distances", "shortest_distances_Å": {"its H to the face's O": 2.92}, "bader_charge_of_the_bound_molecule_e": 0.0, "binding_energy_eV": {"r²SCAN+rVV10": -0.03, "rev-vdW-DF2": -0.03, "optB88-vdW": -0.04, "HSE06-D3(BJ)": -0.05, "spread": "0.02 eV"}, "vibrations": "calculated", "desorption": {"log10_prefactor_per_second_at_250_C": 12.0, "log10_rate_constant_per_second": {"r²SCAN+rVV10": [12.7, 12.6, 12.5], "rev-vdW-DF2": [12.7, 12.6, 12.5], "optB88-vdW": [12.7, 12.6, 12.5], "HSE06-D3(BJ)": [12.5, 12.5, 12.4], "spread": [0.2, 0.1, 0.1]}}}, "fastest_reaction_by_r²SCAN+rVV10_at_250_C": {"equation": "Mo(CO)₃(C₇H₇)* + H₂ → Mo(CO)₂(C₇H₇)(H₂)* + CO", "doubts": ["Some of these results are doubtful; see the notes after them."], "sort": "displacement of the fragment's CO", "lengths_at_its_top_Å": {"Mo–C, parting": 2.74, "Mo–H, forming": 1.81}, "barrier_eV": {"r²SCAN+rVV10": 1.69, "rev-vdW-DF2": 1.9, "optB88-vdW": 1.84, "HSE06-D3(BJ)": 1.72, "spread": "0.21 eV (12%)"}, "top_eV": {"r²SCAN+rVV10": 1.66, "rev-vdW-DF2": 1.87, "optB88-vdW": 1.8, "HSE06-D3(BJ)": 1.67, "spread": "0.21 eV (13%)"}, "reaction_energy_with_the_by_product_in_the_gas_eV": {"r²SCAN+rVV10": 1.51, "rev-vdW-DF2": 1.64, "optB88-vdW": 1.64, "HSE06-D3(BJ)": 1.44, "spread": "0.20 eV (13%)"}, "desorption_barrier_of_the_by_product_eV": {"r²SCAN+rVV10": 0.24, "rev-vdW-DF2": 0.16, "optB88-vdW": 0.24, "HSE06-D3(BJ)": 0.23, "spread": "0.08 eV (33%)"}, "vibrations": "calculated", "log10_prefactor_per_second_at_250_C": 10.9, "notes_on_the_results": {"doubts": ["A stretch of its way has no located saddle, and a higher one may lie there."]}}, "log10_rate_of_the_fastest_reaction_per_site_per_second": {"r²SCAN+rVV10": [-15.6, -11.7, -9.0], "rev-vdW-DF2": [-18.1, -13.7, -10.7], "optB88-vdW": [-17.3, -13.1, -10.2], "HSE06-D3(BJ)": [-15.7, -11.8, -9.1], "spread": [2.5, 2.0, 1.7]}}}, "comparison": {"about": "These are calculated steps on ideal slabs, and no forecast of whether or where a film grows, even where the methods agree. A rule that we built on such steps called 22 of 50 published cases of selective deposition rightly (44%), where always saying “no selectivity” gets 25. What follows comes from the same states as the rates above. The precursor's uptake is how often an empty site gains it for at least a second. Where the bound molecule stays that long, every collision is assumed to count, less any that a calculated saddle before that state turns back. Otherwise it's the collisions times the chance of its likeliest reaction that leaves its central atom there. It has a range where a product can fall back or carry that atom off, or where the whole molecule, if it ignored its neighbours, would fill most sites but leaves within a second, as the further step that uses that state up takes a second or no time. Where r²SCAN+rVV10 has a by-product leave within that second, its calculated exit is the further step, and gives no range.", "log10_of_the_precursor's_uptake_on_oxidised Co_over_that_on_SiO₂": {"r²SCAN+rVV10": ["-1.4 to 6.4", "-1.4 to 2.3", "-1.2 to 3.2"], "rev-vdW-DF2": ["-3.1 to -1.4", "-2.1 to 1.7", "-1.4 to 3.8"], "optB88-vdW": ["-6.7 to 3.7", "-3.2 to 0.4", "-2.4 to 2.7"], "HSE06-D3(BJ)": ["-2.8 to 5.9", "-3.0 to 0.2", "-2.5 to 2.2"], "spread": [7.8, 2.1, 1.6]}, "at_250_C": "By r²SCAN+rVV10, on oxidised Co the precursor is taken up by reacting (Mo(cht)(CO)₃ → C₁₀H₇MoO₃* + H*, by C–H scission, and then H₂O leaves to the gas, taking the face's OH with it), at about 10^-3 s⁻¹, or at about 10^-2 s⁻¹ if the product of another path (O–H* + Mo(cht)(CO)₃ → O–Mo(CO)₃(cht·H)*), which can fall back, is used up at once. On oxidised Co part of that reaction's way has no calculated top, so the rate may be too high. On oxidised Co that reaction may have an easier way than the one that is given, so the rate may be too low. On SiO₂ the precursor is taken up by reacting (O–H* + Mo(cht)(CO)₃ → O–Mo(CO)₃(cht·H)*), at about 10^-4 s⁻¹, or at about 10^-2 s⁻¹ if that product, which can fall back, is used up at once. On SiO₂ that reaction may have an easier way than the one that is given, so the rate may be too low. Its calculated uptake is left undecided between the two by all 4 methods."}, "run_times": {"about": "Measured hours of all the calculations that this pair draws on, most of which other records share. A card is a GPU.", "programs": ["dft", "dft", "PET-MAD-S 1.6.0", "PET-OMat-S 1.0.0", "simple-dftd3 1.7"], "r²SCAN+rVV10": {"core_hours": 2402.35, "card_hours": 1.13}, "rev-vdW-DF2": {"core_hours": 45.97}, "optB88-vdW": {"core_hours": 48.88}, "HSE06-D3(BJ)": {"core_hours": 430.0, "card_hours": 0.21}, "ωB97M-V": {"core_hours": 121.61, "card_hours": 0.1}, "searches, and other runs": {"core_hours": 362.01, "card_hours": 0.43}}}